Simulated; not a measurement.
{"formula": "CuSnSb2", "space_group": "I-42d", "property": "electric field gradients and quadrupole couplings", "method": {"name": "r²SCAN+rVV10", "program": "dft", "known_error": "In our tests on 74 crystals, 83 quadrupole couplings of various elements lay typically 10% from the measured ones, and within 25% four times in five, though small ones can be far off."}, "notes": ["The gradients are for atoms at rest. Vzz is the tensor's principal value of largest size. A coupling is the size of eQVzz/h, for the isotope's tabulated quadrupole moment Q (Stone, IAEA, INDC(NDS)-0833, 2021).", "Spin–orbit coupling is left out, which can move the gradients at and beside Sn and Sb. In our tests it moved some heavy elements' by next to nothing, and Bi's in Bi₂Se₃ by over half."], "caution": "Some of these results are doubtful; see the notes after them.", "values": {"sites": {"Cu": {"Vzz_1e21_V_per_m2": 0.26, "asymmetry": 0.0, "Vzz_axis": "along c", "isotope": "63Cu", "quadrupole_coupling_size_MHz": 1.36, "highest_NQR_line_MHz": 0.682}, "Sn": {"Vzz_1e21_V_per_m2": 0.85, "asymmetry": 0.0}, "Sb": {"Vzz_1e21_V_per_m2": -20.8, "asymmetry": 0.66, "isotope": "121Sb", "quadrupole_coupling_size_MHz": 273, "highest_NQR_line_MHz": 76.3}}}, "structure": {"cell": {"a": 6.157, "c": 12.276}, "sites": [["Cu", "4a", 0, 0, 0], ["Sn", "4b", 0, 0, 0.5], ["Sb", "8d", 0.2045, 0.25, 0.125]], "relaxed_in": "r²SCAN+rVV10", "starting_structure": "a calculated one from the Alexandria database"}, "ground_state": {"method": "r²SCAN+rVV10", "program": "dft", "energy_above_hull_meV_per_atom": 91, "magnetic_order": "none"}, "notes_on_the_results": {"notes": ["At Cu, a coarser mesh of k-points changes the gradient by 7%.", "By Löwdin's projections, Cu's d orbitals hold 9.72 electrons, and dxy + dx²−y² − (dxz + dyz)/2 − dz² is +0.01, with z along the axis of Vzz. These counts move charge from anions to cations, so they compare only between sites with like neighbours, and to about 0.03 electron. A positive imbalance makes Vzz more positive, but uneven p orbitals, which aren't counted, often outweigh it.", "At Sn and Sb, a coarser mesh of k-points may change the gradient by up to a quarter, or by 0.04 × 10²¹ V/m² where it is small."]}, "run_times": {"this_property": ["r²SCAN+rVV10 single point with electric field gradients, 2 runs (8 atoms): 30 s (864 k-points) and 63 s (2,025 k-points) on 16 vCPUs.", "r²SCAN+rVV10 single point (8 atoms, 392 k-points): 67 s on 4 vCPUs (Intel Xeon).", "Together these used 29 vCPU-minutes."]}}